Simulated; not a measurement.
{"formula": "WPd6Cu", "space_group": "P4/mmm", "property": "electric field gradients and quadrupole couplings", "method": {"name": "r²SCAN", "program": "our DFT code", "known_error": "In our tests on 74 crystals, 83 quadrupole couplings of various elements lay typically 10% from the measured ones, and within 25% four times in five, though small ones can be far off."}, "notes": ["The gradients are for atoms at rest. Vzz is the tensor's principal value of largest size. A coupling is the size of eQVzz/h, for the isotope's tabulated quadrupole moment Q (Stone, IAEA, INDC(NDS)-0833, 2021). A site's number counts its element's sites in the structure's order.", "Spin–orbit coupling is left out, which can move the gradients at and beside W. In our tests it moved some heavy elements' by next to nothing, and Bi's in Bi₂Se₃ by over half.", "We haven't compared a gradient at W with measurement, so the known error doesn't cover it."], "caution": "Some of these results are doubtful; see the notes after them.", "values": {"sites": {"W": {"Vzz_1e21_V_per_m2": -6.89, "asymmetry": 0.0}, "Pd1": {"Vzz_1e21_V_per_m2": 8.26, "asymmetry": 0.21, "isotope": "105Pd", "quadrupole_coupling_size_MHz": 132, "highest_NQR_line_MHz": 39.2}, "Pd2": {"Vzz_1e21_V_per_m2": -7.2, "asymmetry": 0.2, "isotope": "105Pd", "quadrupole_coupling_size_MHz": 115, "highest_NQR_line_MHz": 34.2}, "Cu": {"Vzz_1e21_V_per_m2": 0.79, "asymmetry": 0.0, "Vzz_axis": "along c", "isotope": "63Cu", "quadrupole_coupling_size_MHz": 4.2, "highest_NQR_line_MHz": 2.1}}}, "structure": {"cell": {"a": 5.506, "c": 3.825}, "sites": [["W", "1a", 0, 0, 0], ["Pd", "2f", 0, 0.5, 0], ["Pd", "4k", 0.2457, 0.2457, 0.5], ["Cu", "1c", 0.5, 0.5, 0]], "relaxed_in": "r²SCAN", "starting_structure": "a guess, made by putting other elements into another crystal's structure, and relaxing or resizing it with learned potentials"}, "ground_state": {"method": "r²SCAN", "program": "our DFT code", "energy_above_hull_meV_per_atom": 1, "magnetic_order": "none"}, "notes_on_the_results": {"notes": ["By Löwdin's projections, Cu's d orbitals hold 9.80 electrons, and dxy + dx²−y² − (dxz + dyz)/2 − dz² is −0.01, with z along the axis of Vzz. These counts move charge from anions to cations, so they compare only between sites with like neighbours, and to about 0.03 electron. A positive imbalance makes Vzz more positive, but uneven p orbitals, which aren't counted, often outweigh it.", "The gradient at Pd1 and Pd2 is what is left of large parts that cancel. In our repeats of gradients over 0.3 × 10²¹ V/m² that passed our other checks, our DFT code's and VASP's sizes differed by over a quarter at 3 of 36 sites of Pd and 12 of 55 of Pt.", "At W, Pd1 and Pd2, a coarser mesh of k-points may change the gradient by up to a quarter, or by 0.04 × 10²¹ V/m² where it is small.", "The remaining notes are on the crystal's structure and ground state.", "Learned potentials relaxed some other structures of this formula and put them higher, and DFT didn't calculate them, so one may still be lower."]}, "run_times": {"this_property": ["Our DFT code, r²SCAN single point with electric field gradients (8 atoms, 3,388 k-points): 24 s on 16 vCPUs (AMD EPYC).", "Our DFT code, r²SCAN single point with electric field gradients (8 atoms, 1,536 k-points): 42 s on 4 vCPUs (AMD EPYC).", "Our DFT code, r²SCAN single point (8 atoms, 784 k-points): 27 s on 4 vCPUs (AMD EPYC).", "Together these used 11 vCPU-minutes."]}}